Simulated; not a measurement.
{"formula": "RhZn4Ga", "space_group": "C2/c", "property": "Bader charges", "method": {"name": "r²SCAN, with Bader's analysis of the density", "program": "our DFT code", "known_error": "In our tests on over 100 crystals, our DFT code's and VASP's mean charges of an element differed by 0.01 e in the median, and by about 0.3 e at most, in perchlorates, where our DFT code's match a calculation with all the electrons."}, "notes": ["Sites are numbered by element in the order of the structure's list, and are given only where an element's atoms differ by 0.05 e or more.", "A Bader charge is not an oxidation state: in a salt it's usually smaller, and in an alloy it also counts how the atoms share the space.", "Our own script averages the atoms' charges, and gives any maximum of the density on a bond between two like atoms of a non-metal or metalloid to those atoms.", "Electrons between the atoms, as in an electride, count as an atom's unless the density has a maximum there."], "values": {"mean_charges_e": {"Rh": -0.78, "Zn": 0.15, "Ga": 0.18}, "charges_of_unlike_sites_e": {"Zn1": 0.12, "Zn2": 0.18}, "mean_basin_volumes_Å3": {"Rh": 18.1, "Zn": 13.4, "Ga": 14.4}}, "structure": {"cell": {"a": 5.032, "b": 14.378, "c": 4.752, "beta": 92.64}, "sites": [["Rh", "4e", 0, 0.1375, 0.25], ["Zn", "8f", 0.2343, 0.0286, 0.6296], ["Zn", "8f", 0.2479, 0.2014, 0.7581], ["Ga", "4e", 0, 0.6289, 0.25]], "relaxed_in": "r²SCAN", "starting_structure": "a calculated one from the Alexandria database"}, "ground_state": {"method": "r²SCAN", "program": "our DFT code", "energy_above_hull_meV_per_atom": 77, "magnetic_order": "none"}, "run_times": {"this_property": ["Our DFT code, r²SCAN single point with Bader charges (12 atoms, 525 k-points): 23 s on 16 vCPUs (AMD EPYC)."]}}